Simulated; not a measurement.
{"formula": "RhPSe", "space_group": "P2_13", "property": "electronic permittivity and Born charges", "method": {"name": "HSE06 perturbation theory, with the ions held, on the structure from r²SCAN", "program": "dft", "known_error": "In our tests of HSE06 on 19 crystals without moments, the electronic permittivity was typically 2% from the measured one, and at worst 35% too low."}, "notes": ["The indices and the reflectance, at normal incidence, hold well below the gap and above the vibrations, and the polarisability is by Clausius and Mossotti's relation.", "Tensors have x along a and y in the plane of a and b, and a Born tensor is that of the atom at its site's listed position, with a row for each direction of the field.", "The structure's stability wasn't tested in HSE06.", "The remaining notes are on the crystal's structure and ground state.", "A real form can lie above another if it is made at high pressure or temperature. DFT can also misrank two forms, as r²SCAN puts rutile above anatase, and hcp Co above bcc.", "The gap in r²SCAN is typically 20 to 30% too narrow, by our tests."], "caution": "Some of these results are doubtful; see the notes after them.", "structure": {"cell": {"a": 5.826}, "sites": [["Rh", "4a", 0.0138, 0.0138, 0.0138], ["P", "4a", 0.6135, 0.6135, 0.6135], ["Se", "4a", 0.3847, 0.3847, 0.3847]], "relaxed_in": "r²SCAN", "starting_structure": "a calculated one from the Materials Project"}, "values": {"electronic_permittivity": 15.5, "refractive_index": 3.94, "principal_refractive_indices": [3.936, 3.936, 3.936], "birefringence": 0.0, "reflectance_below_the_gap": 0.354, "electronic_polarisability_Å3_per_formula_unit": 9.78, "electronic_permittivity_tensor": [[15.5, 0, 0], [0, 15.5, 0], [0, 0, 15.5]], "born_charges_e": [{"site": "Rh", "mean": -2.76, "tensor": [[-2.76, -0.64, -0.57], [-0.57, -2.76, -0.64], [-0.64, -0.57, -2.76]]}, {"site": "P", "mean": 2.5, "tensor": [[2.5, 0.39, 0.39], [0.39, 2.5, 0.39], [0.39, 0.39, 2.5]]}, {"site": "Se", "mean": 0.25, "tensor": [[0.25, 0.53, 0.04], [0.04, 0.25, 0.53], [0.53, 0.04, 0.25]]}]}, "ground_state": {"method": "r²SCAN", "program": "dft", "energy_above_hull_meV_per_atom": 20, "magnetic_order": "none"}, "notes_on_the_results": {"notes": ["Where the gap without exact exchange is narrow or closed, as it is here, HSE06's electronic permittivity can be far off.", "The remaining notes are on the crystal's structure and ground state.", "The crystal lies 20 meV per atom above another structure of this formula, one from Alexandria in space group Pca2_1."]}, "run_times": {"this_property": ["HSE06 single point (12 atoms, 3×3×3 k-mesh): 9 s on 16 vCPUs (AMD EPYC).", "HSE06 DFPT permittivity and Born charges with their ground state (12 atoms, 3×3×3 k-mesh, 10×10×10 k-mesh for the field's response in a reduced basis, 2×2×2 k-mesh for the exact exchange in that response): 6.7 min on 32 vCPUs (AMD EPYC).", "Together these used 3.6 vCPU-hours."]}}